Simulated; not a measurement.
{"formula": "Sr2MgCu4Ge3", "space_group": "P-4m2", "property": "plasma frequency and Fermi velocity", "method": {"name": "r²SCAN", "program": "The DFT code and BoltzTraP2 26.3.1", "known_error": "In our tests on 28 metals, its plasma frequencies missed the measured ones by 13% in the median and were mostly too high, most of all in the magnets Fe and FeSn, at 1.7 and 2.6 times the measured."}, "notes": ["BoltzTraP2 interpolated the bands from 276 irreducible k-points. The sums over the Fermi surface are at 300 K, without spin–orbit coupling. The plasma frequency is Drude's, unscreened. All electrons are taken to have one mean free path λ, which isn't calculated. Correlations that make electrons heavier are left out."], "structure": {"cell": {"a": 4.275, "c": 10.317}, "sites": [["Sr", "2g", 0, 0.5, 0.2628], ["Mg", "1a", 0, 0, 0], ["Cu", "1c", 0.5, 0.5, 0.5], ["Cu", "1d", 0, 0, 0.5], ["Cu", "2g", 0, 0.5, 0.8616], ["Ge", "1b", 0.5, 0.5, 0], ["Ge", "2g", 0, 0.5, 0.6238]], "relaxed_in": "r²SCAN", "starting_structure": "a calculated one from the Alexandria database"}, "values": {"plasma_frequency_eV": 4.51, "rms_fermi_velocity_1e5_m_per_s": 5.9, "resistivity_times_mean_free_path_1e-16_ohm_m2": 15.9, "lowest_plasma_frequency_eV": 4.1, "highest_plasma_frequency_eV": 4.7, "resistivity_times_mean_free_path_along_best_axis_1e-16_ohm_m2": 14.7, "resistivity_times_mean_free_path_along_worst_axis_1e-16_ohm_m2": 18.8}, "ground_state": {"method": "r²SCAN", "program": "dft", "energy_above_hull_meV_per_atom": 75, "magnetic_order": "none"}, "notes_on_the_results": {"notes": ["The plasma frequency is 4.70 eV in the ab plane and 4.10 along c, with a root mean square of 4.51. On their own k-mesh, these sums have 0.42 states per eV and atom at the Fermi level.", "The resistivity times λ is 14.7 × 10⁻¹⁶ Ω m² in the ab plane and 18.8 along c, with a harmonic mean of 15.9."]}, "run_times": {"this_property": ["r²SCAN single point with band energies (10 atoms, 256 k-points, bands at 50 k-points): 32 s on 4 vCPUs (AMD EPYC).", "r²SCAN single point with band energies, 4 runs (10 atoms, 256 k-points): from 17 s (bands at 126 k-points) to 37 s (bands at 320 k-points) on 16 vCPUs (AMD EPYC), summing to 1.8 min.", "BoltzTraP2, band interpolation and Boltzmann transport, 3 runs (10 atoms): from 5 s (7 bands, 50 irreducible k-points) to 6 s (6 bands, 276 irreducible k-points) on 4 vCPUs (AMD EPYC), summing to 17 s.", "Together these used 32 vCPU-minutes."]}}